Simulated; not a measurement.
{"formula": "CoFeF4", "space_group": "P2_1/c", "property": "lattice thermal conductivity", "of": {"temperature_K": 300}, "method": {"name": "the phonons' Boltzmann equation with three-phonon, four-phonon and isotope scattering but none by spins, and wave-like tunnelling between branches, on forces from r²SCAN+U", "program": "The DFT code, phono3py 4.13 and FourPhonon 1.3, with our own scripts for the force constants", "known_error": "In our test of r²SCAN near 300 K on 44 crystals that are bonded in three dimensions, it lay typically 13% above single crystals' measured values and 50% above polycrystals', and one in ten was off by a factor of 2. None of those was a metal or a magnet, or held hydrogen."}, "notes": ["The crystal is taken as perfectly ordered, and any mixing of its elements on one kind of site, as in a solid solution, would usually lower the conductivity, and greatly if their masses differ widely.", "The conductivity is a mean over directions, for the perfect lattice as it is at 0 K, whether or not that survives to this temperature.", "The force constants were fitted to the forces in 118 randomly displaced supercells, with Born charges found by perturbation theory with PBEsol+U, on the crystal as relaxed in that, with a U of 3.32 eV on Co and 3.5 eV on Fe.", "The forces are those of the antiferromagnetic state that was calculated, at 0 K. Heat that the spins carry is left out, and so is their scattering of phonons. That scattering would lower the lattice's part, above all where the spins are disordered. In our test at 300 K, MnF₂, MnO and MnTe, and NiO and Fe₂O₃ with a U, came out at 0.7 to 1.4 times their measured conductivities, but Cr₂O₃ at 3.4 times.", "The strongest bonds set the cubic forces' share, which says little of a loosely held atom.", "The carriers' medians are weighted by the heat that each mode carries, and that of the free path needn't be the product of the other two. These medians follow whichever modes still carry the heat, so more scattering can raise them.", "Branches are counted from the lowest at each wavevector.", "The phonons' mesh has 729 wavevectors, and a listed mode's share of the heat is that of all its equivalent wavevectors together. The modes nearest Γ also stand for the longer waves that the mesh misses, so their shares, and those of the lowest frequencies, depend on the mesh.", "Tunnelling between branches is in the conductivity, and is left out of the shares of the heat and of the medians.", "An element's sites are numbered in the order in which the structure lists them.", "The heat capacity and the diffusivity too are the vibrations' alone.", "Wavevectors q are in the reciprocal axes of the conventional cell.", "The remaining notes are on the crystal's structure and ground state.", "In our tests on five chlorides and bromides, the gap in r²SCAN with a U was up to 1.5 eV too narrow. We have tested no fluoride, whose gap may be several eV too narrow.", "r²SCAN+U can choose the wrong magnetic order, or give one to a crystal that really has none."], "structure": {"cell": {"a": 5.72, "b": 4.688, "c": 5.713, "beta": 110.66}, "sites": [["Co", "2a", 0, 0, 0], ["Fe", "2d", 0.5, 0, 0.5], ["F", "4e", 0.1479, 0.2001, 0.3403], ["F", "4e", 0.3452, 0.6956, 0.643]], "relaxed_in": "r²SCAN+U (U = 2.3 eV on Co and 2.5 eV on Fe)", "starting_structure": "a calculated one from the Alexandria database"}, "values": {"conductivity_W_per_m_K": 8.6, "conductivity_by_axis_W_per_m_K": {"a": 8.6, "b": 7.5, "c": 8.7}, "principal_conductivities_W_per_m_K": [7.5, 7.7, 10], "isotopically_pure_conductivity_W_per_m_K": 8.6, "conductivity_in_100_nm_grains_W_per_m_K": 6.7, "conductivity_by_axis_within_one_100_nm_grain_W_per_m_K": {"a": 6.7, "b": 5.7, "c": 6.8}, "frequency_below_which_heat_is_carried_in_100_nm_grains_cm-1": {"50%": 96, "90%": 215}, "percent_of_heat_by_the_lowest_three_branches_in_100_nm_grains": 53, "lattice_thermal_diffusivity_mm2_per_s": 2.9, "isochoric_heat_capacity_MJ_per_m3_K": 2.98, "heat_carriers": {"median_free_path_nm": 18, "median_speed_km_per_s": 2.9, "median_lifetime_ps": 5.3, "percent_of_heat_capacity_that_carries_half_the_heat": 2.4}, "frequency_below_which_heat_is_carried_cm-1": {"50%": 82, "90%": 200}, "percent_of_heat_by_frequency_cm-1": {"0 to 50": 28, "50 to 100": 35, "100 to 150": 17, "150 to 200": 10, "200 to 250": 4, "250 to 300": 3, "over 300": 2}, "percent_of_heat_by_branch": {"1": 30, "2": 21, "3": 11, "4": 8, "5": 3, "6": 3, "7 to 36": 25}, "modes_that_carry_the_most_heat": [{"branch": 3, "at": "q = (1/9, 0, 0)", "equivalent_wavevectors": 2, "frequency_cm-1": 43, "speed_km_per_s": 6.3, "lifetime_ps": 22, "percent_of_heat": 1.4}, {"branch": 1, "at": "q = (1/9, 0, 0)", "equivalent_wavevectors": 2, "frequency_cm-1": 19, "speed_km_per_s": 2.8, "lifetime_ps": 110, "percent_of_heat": 1.4}, {"branch": 3, "at": "q = (0, 0, 1/9)", "equivalent_wavevectors": 2, "frequency_cm-1": 44, "speed_km_per_s": 6.3, "lifetime_ps": 22, "percent_of_heat": 1.4}, {"branch": 1, "at": "q = (0, 0, 1/9)", "equivalent_wavevectors": 2, "frequency_cm-1": 18, "speed_km_per_s": 2.7, "lifetime_ps": 110, "percent_of_heat": 1.3}, {"branch": 3, "at": "q = (0, 1/9, 0)", "equivalent_wavevectors": 2, "frequency_cm-1": 42, "speed_km_per_s": 5.2, "lifetime_ps": 22, "percent_of_heat": 1.3}, {"branch": 1, "at": "q = (0, 1/9, 1/9)", "equivalent_wavevectors": 4, "frequency_cm-1": 25, "speed_km_per_s": 2.9, "lifetime_ps": 45, "percent_of_heat": 1.2}, {"branch": 1, "at": "q = (1/9, 1/9, 0)", "equivalent_wavevectors": 4, "frequency_cm-1": 24, "speed_km_per_s": 2.8, "lifetime_ps": 45, "percent_of_heat": 1.2}, {"branch": 3, "at": "q = (1/9, 0, −1/9)", "equivalent_wavevectors": 2, "frequency_cm-1": 42, "speed_km_per_s": 5.2, "lifetime_ps": 25, "percent_of_heat": 1.2}], "heat_capacity_weighted_anharmonic_linewidth_percent_of_frequency": 2.5, "cubic_forces_at_classical_thermal_displacements_percent_of_harmonic": 23, "four_phonon_percent_of_heat_carrying_phonons_scattering": 13, "tunnelling_percent_of_conductivity": 7}, "ground_state": {"method": "r²SCAN+U", "program": "dft", "energy_above_hull_meV_per_atom": 1, "magnetic_order": "antiferromagnetic"}, "notes_on_the_results": {"notes": ["The direction of the lowest principal value lies along b.", "The conductivity would be 15% higher without four-phonon scattering, and unchanged in the relaxation-time approximation.", "Our own correction for the longest sound waves, which phono3py's mesh samples poorly, gives 9% of the conductivity.", "The grains' walls are taken to scatter every phonon. The conductivity in grains includes 0.60 W/(m K) of tunnelling, which was calculated again with the walls' scattering added to the modes' widths. The values by axis within one grain include tunnelling.", "Tunnelling isn't calculated again for the mean values without four-phonon scattering and with one isotope of each element, but is held at 0.60 W/(m K).", "By the fitted force constants, the lowest optical mode at Γ is 61 cm⁻¹, with 100% of its kinetic energy on F (52% on F1 and 48% on F2); and the lowest mode of the waves that double the cell, at q = (1/2, 1/2, 1/2), is 67 cm⁻¹, with 39% of its kinetic energy on Fe, 38% on Co and 23% on F (12% on F1 and 12% on F2). A mode can be low because its atoms are heavy, so these shares needn't show which atom is held most loosely.", "A separate calculation of its harmonic spectrum, by frozen waves, found no imaginary mode at its own wavevectors."]}, "run_times": {"this_property": ["Drawing of randomly displaced supercells: 2 s on 4 vCPUs (Intel Xeon).", "r²SCAN+U single point, 110 runs (spin-polarised): from 21 s (48 atoms, 6 k-points) to 4.9 min (60 atoms, 12 k-points) on 16 vCPUs, summing to 2.5 h.", "r²SCAN+U single point, 12 runs (spin-polarised): from 88 s (36 atoms, 6 k-points) to 3.4 min (48 atoms, 4 k-points) on 4 vCPUs (Intel Xeon), summing to 30 min.", "PBEsol+U single point, 4 runs (12 atoms, spin-polarised): from 10 s (36 k-points, light settings) to 26 s (64 k-points) on 4 vCPUs (Intel Xeon), summing to 69 s.", "PBEsol+U single point (12 atoms, 256 k-points, spin-polarised): 22 s on 16 vCPUs (Intel Xeon).", "PBEsol+U search for the lowest filling of the orbitals, 2 runs (12 atoms, 3×3×3 k-mesh, spin-polarised, light settings): 18 to 63 s each on 4 vCPUs (Intel Xeon).", "PBEsol+U relaxation (12 atoms, 64 k-points, spin-polarised, 4 steps): 13 s on 16 vCPUs (Intel Xeon).", "PBEsol+U single point with band energies, 2 runs (12 atoms, 256 k-points, spin-polarised): 13 s (bands at 251 k-points) and 22 s (bands at 95 k-points) on 16 vCPUs.", "PBEsol+U DFPT permittivity and Born charges with their ground state (12 atoms, 96 k-points, further k-points of its own for the field's response, spin-polarised): 3.6 min on 16 vCPUs (Intel Xeon).", "phono3py and FourPhonon, phonon Boltzmann transport with three-phonon scattering and randomly sampled four-phonon processes, after a fit of force constants to given forces (12 atoms, 729 three-phonon q-points): 6.6 min on 16 vCPUs (AMD EPYC).", "Together these used 46 vCPU-hours."]}}